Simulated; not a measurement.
{"fragment": "CH2", "formula": "CH2", "covered_by": "CH2CHCH2*, 3 in the cell, or 2.9 a nm²", "face": "Ir(111)", "about": "Part of a network of reactions for the thermal atomic layer deposition of Ir on itself. The slab was cut from the crystal at rev-vdW-DF2's lattice (a = 3.859 Å), and is 11.1 Å thick, with its lowest 67% of atoms held. In rev-vdW-DF2's tests of this slab with Cl, CO and an adatom, a finer k-mesh than the energies' moved an energy of adsorption by up to 0.02 eV (1.0%), a wider cell (where the site was the same) by 0.05 eV (2.3%), and more held layers by 0.06 eV (2.9%), where the percentages are of those energies' mean size.", "method": "Plane-wave PAW DFT in our DFT code. rev-vdW-DF2 made the structures and vibrations, from starts that learned potentials proposed, and r²SCAN+rVV10, optB88-vdW and RPBE are single points on those structures. optB88-vdW is close kin to rev-vdW-DF2, so their agreement shows little. RPBE has no dispersion, so it binds large fragments too weakly, to the slab and to each other. A star marks what is adsorbed. Energies are electronic, with no zero-point energy unless they say so. PET-MAD ran with D3 dispersion. The slab is Ir96, with its lowest 64 atoms held, in a cell of 1.03 nm² by 27.5 Å, with a dipole correction. Its k-mesh is 2×2 shifted for structures and 3×3 shifted for energies, which are extrapolated from a Gaussian smearing of 0.2 eV. Each energy had a search for lower electronic states. rev-vdW-DF2's also tested for a magnet, and the other methods have spin only where it found one. In a bond or a structure the slab's atoms are marked (s) and the layer's (l), and z is from the slab's highest atom under the layer alone. Atoms count as bonded within 1.22 times the sum of their covalent radii plus 0.1 Å, and hollows of different stacking aren't told apart. Wavenumbers are with the slab held still, so by the reduced mass the stretch of a bond to one of its atoms is too low, by up to about half where that atom is much the lighter. The layer is held still too, so the stretch of a heavy atom's bond to one of its light atoms can be several times too low. The layer's copies are spectators, and whatever the equation names is added to them. Every structure has that same count, which stay whole on the slab but are arranged anew, and its energy is taken against the layer alone, as its own search arranged it, which needn't be the lowest way. What is added can squeeze the spectators into the rest of a small cell, which can cost more than on a wide face at this coverage. Only a metal atom that is added, bare or in a complex, may bond to spectators, and not if one of its ligands is their like. Any other bond to one counts as another species, and so as another step. Whether such a layer would form, or last at a process's temperature, isn't tested here.", "the_layer_alone_in_rev-vdW-DF2": {"copies_by_their_bonds": {"C to 1 Ir (×3)": 3}}, "known_errors": ["Against 9 binding energies of H, O and small molecules on Ru, Rh and Ir, derived from measurements, the mean absolute error was 0.33 eV (29% of the mean size) in rev-vdW-DF2, 0.49 (43%) in r²SCAN+rVV10, 0.33 (29%) in optB88-vdW and 0.29 (25%) in RPBE. In rev-vdW-DF2, all of them were too strong. RPBE's error is mostly that of NH₃ and two alkanes, which it binds too weakly or not at all. In rev-vdW-DF2, 7 differences between them of over 0.2 eV (0.61 on average) were 25% off, and 100% had the right sign. So rev-vdW-DF2 missed our pass mark (0.2 eV and 25%, with differences under 50% off and 85% right in sign). Trends between faces are barely tested. No measured case had a halogen, a precursor or a large ligand, or was on Mo or a compound.", "That check is of clean faces. Among spectators only two values were checked, water's binding among O on Ru and CO's barrier to burning among O on Rh (with 0.44 of a layer, against the measured 0.5), and the mean absolute error was 0.18 eV (20% of the mean size) in rev-vdW-DF2, 0.33 (37%) in r²SCAN+rVV10, 0.18 (21%) in optB88-vdW and 0.27 (30%) in RPBE. These are too few for a pass.", "A lower arrangement may exist. A fragment that is no step's reactant has seldom had such a start.", "Of 161 random states and tops on covered faces, a search twice as long from another seed found one lower by over 0.1 eV for 29 (18%), by 1.12 eV at most, and only a higher one for 25. It found one for 1 of the 2 that had none.", "In 14 random cases with no spin in the narrower cells, VASP's r²SCAN+rVV10 gave the saddles' heights over their two ends within 0.008 eV of this program's on average (1.0% of their mean size), and 0.04 eV at worst."], "search": "The learned potential PET-MAD relaxed 72 starts, and then 32 changes to the lowest. Some were set aside, as a spectator broke up (13 starts); it bonded to a spectator (3 starts); it broke up (2 starts). Another learned potential relaxed the lowest again. DFT relaxed 5 of the proposed structures.", "reaction": "CH4(g) → CH2* + H2(g)", "its_energy_eV": {"covered": {"rev-vdW-DF2": 0.69, "r²SCAN+rVV10": 0.67, "optB88-vdW": 0.72, "RPBE": 1.37, "range": "0.70 eV, 81% of their mean size (0.05 eV without RPBE)", "signs": "agree"}, "clean": {"rev-vdW-DF2": 0.65, "r²SCAN+rVV10": 0.64, "optB88-vdW": 0.69, "RPBE": 1.12}}, "rise_from_the_clean_face_eV": {"rev-vdW-DF2": 0.04, "r²SCAN+rVV10": 0.03, "optB88-vdW": 0.03, "RPBE": 0.25, "range": "0.22 eV, of values near zero (0.01 eV without RPBE)", "signs": "too near zero to tell"}, "in_rev-vdW-DF2": {"bonded": "C to 2 Ir", "bonded_on_the_clean_face": "C to 2 Ir", "bonds_to_the_slab_Å": {"C1–Ir(s)": [2.07, 2.08]}, "own_bonds_Å": {"C1–H2": 1.1, "C1–H3": 1.1}, "bader_charge_e": -0.27, "bader_charges_e": {"C1": -0.29, "H2": 0.01, "H3": 0.01}, "work_function_eV": {"the_layer_alone": 4.14, "with_it": 4.15}, "wavenumbers_cm-1": "145 361 571 643 692 833 1336 2881 2945", "to_the_nearest_spectators_Å": ["H2–H(l) 2.62", "H2–H(l) 2.83", "C1–H(l) 3.52"], "structure_Å": "C1 0.00 0.00 1.46; H2 0.03 -0.92 2.07; H3 -0.02 0.89 2.11; Ir(s) -1.34 0.04 -0.14; Ir(s) 1.35 0.07 -0.11; H(l) -1.34 -3.14 2.32; H(l) 1.92 -3.01 2.34; H(l) -3.12 1.48 2.18"}, "doubts": ["Some of these results are doubtful; see the notes after them."], "notes_on_the_results": {"doubts": ["In rev-vdW-DF2 1 of 2 starts of CH2* on the clean face didn't stay as they were. The lowest of those became CH* + H*, 0.62 eV below the given state, which may be short-lived."]}, "run_times": ["a search for a fragment's layers with the learned potential PET-MAD (152 atoms): 3,305 s on 16 vCPUs (AMD EPYC).", "anneals by molecular dynamics, and relaxations with a learned potential, and not DFT (120 atoms): 92 s on one shared H100.", "relaxations with a learned potential, and not DFT, 2 runs (120 to 123 atoms): 1 to 2 s each on one shared H100.", "rev-vdW-DF2 relaxation of a slab in our DFT code, 10 runs (120 to 123 atoms): 99 to 291 s each on 16 vCPUs (AMD EPYC, Intel Xeon).", "rev-vdW-DF2 single point on a slab in our DFT code, with a search for lower electronic states, 4 runs (120 to 123 atoms): 62 to 795 s each on 16 vCPUs (AMD EPYC, Intel Xeon).", "a search for a fragment's poses with the learned potential PET-MAD (99 atoms): 127 s on 16 vCPUs (AMD EPYC).", "a search for a fragment's poses among spectators with the learned potential PET-MAD (123 atoms): 424 s on 16 vCPUs (AMD EPYC).", "r²SCAN+rVV10 single point on a slab in our DFT code, with a search for lower electronic states, 2 runs (120 to 123 atoms): 332 to 410 s each on 16 vCPUs (AMD EPYC, Intel Xeon).", "optB88-vdW single point on a slab in our DFT code, with a search for lower electronic states, 2 runs (120 to 123 atoms): 70 to 81 s each on 16 vCPUs (AMD EPYC).", "RPBE single point on a slab in our DFT code, with a search for lower electronic states, 2 runs (120 to 123 atoms): 91 to 95 s each on 16 vCPUs (AMD EPYC, Intel Xeon).", "rev-vdW-DF2 force constants of an adsorbate by finite differences in our DFT code (123 atoms): 681 s on 16 vCPUs (Intel Xeon)."]}